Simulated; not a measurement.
{"formula": "Cu2InAlSe4", "space_group": "I-42m", "property": "point defect", "of": {"defect": "Al vacancy"}, "method": {"name": "HSE06 supercell at one k-point, with the atoms held where r²SCAN left them after a search in PBEsol, and corrected for its size", "program": "VASP 6.6.1, with our DFT code for the band gap and the permittivities, and pydefect 0.10.1 for the correction"}, "notes": ["Charges from +1 to −3 were calculated, in a supercell of 48 atoms whose images lie 10.6 Å apart. There, at one mean-value k-point, away from Γ, VASP relaxed 26 defect structures with PBEsol, and then, with r²SCAN, the best at each charge that the defect held. A relaxation stops, often at its first step in the second functional, once it is predicted to gain under 4 meV more in the first or 8 meV in the second, and that gain is counted. One that runs out of steps may have up to 50 meV left. The size correction (after Kumagai and Oba) uses a static permittivity of 9.9 to 10.8 by axis, from our DFT code's perturbation theory with r²SCAN. That functional gives this crystal a direct gap of only 0.43 eV, so the permittivity is a rough one, from a coarse k-mesh that avoids the points of high symmetry.", "Each charge's spin was chosen at a k-point that splits degenerate levels, and in PBEsol unless another came close there, so a higher one may be the true one.", "The remaining notes are on the crystal's structure and ground state.", "r²SCAN puts Cu's and Ag's filled d levels too high, so such a compound's gap is typically 0.6 to 1.1 eV too narrow, and can close."], "caution": "Some of these results are doubtful; see the notes after them.", "values": {"host_band_gap_eV": 1.18, "stable_charges": [0, -1, -2, -3], "transition_levels": [{"charges": "0/-1", "above_valence_band_eV": null, "below_conduction_band_eV": null}, {"charges": "-1/-2", "above_valence_band_eV": null, "below_conduction_band_eV": null}, {"charges": "-2/-3", "above_valence_band_eV": null, "below_conduction_band_eV": null}]}, "structure": {"cell": {"a": 5.694, "c": 11.354}, "sites": [["Cu", "4d", 0, 0.5, 0.25], ["In", "2a", 0, 0, 0], ["Al", "2b", 0, 0, 0.5], ["Se", "8i", 0.2341, 0.2341, 0.3673]], "relaxed_in": "r²SCAN", "starting_structure": "a calculated one from the Alexandria database"}, "ground_state": {"method": "r²SCAN", "program": "our DFT code", "energy_above_hull_meV_per_atom": 5, "magnetic_order": "none"}, "notes_on_the_results": {"notes": ["VASP then ran HSE06 on five of the defect's structures and on the perfect cell, with the atoms held. Those are the states that were stable in r²SCAN or might become so, and the hybrid hasn't tested any other charge. The valence-band top is the perfect cell's highest level, moved by r²SCAN's step from its k-point to the true top, and the gap of 1.2 eV is HSE06's by our DFT code.", "A carrier is widely spread in the hybrid. In so small a cell its exchange with itself and the size correction then make its level too deep, so that isn't settled. In our tests such acceptors came out 0.15 to 0.35 eV deeper than measured.", "As the Fermi level rises through the gap, the defect's charge goes from 0 to −1, then −2, then −3. (0/−1) isn't settled, and came out 0.30 eV above the valence-band top and 0.88 eV below the conduction-band bottom. (−1/−2) isn't settled, and came out 0.64 eV above the valence-band top and 0.54 eV below the conduction-band bottom. (−2/−3) isn't settled, and came out 1.15 eV above the valence-band top and 0.03 eV below the conduction-band bottom. No positive state was found to be stable in the gap (though the crossing (+1/0) lies only 0.08 eV inside the valence band).", "Counting from the valence-band top, the study from r²SCAN's energies, in the same gap, has (0/−2) at 0.50 eV; (−2/−3) at 0.86 eV. Not all of that study's levels are settled.", "At a charge of −3, its 4 nearest Se (at first 2.41 Å away) move about 0.1 Å inwards. At a charge of −2, with one unpaired electron and 48% of the atoms' spin on three Se and three Cu, its 4 nearest Se (at first 2.41 Å away) move about 0.1 Å inwards. At a charge of −1, its 4 nearest Se (at first 2.41 Å away) move about 0.1 Å inwards. At a charge of 0, with three unpaired electrons, its 4 nearest Se (at first 2.41 Å away) move about 0.1 Å inwards.", "At a charge of 0 and −1 a carrier has a wide orbital, which in so small a cell gains up to 0.12 eV too much by exchange with itself, so it may be bound that much less.", "At a charge of −1 or above, the vacancy's holes can bond the anions around it in many ways. So further starting structures brought those anions together, or moved one towards the empty site. The most promising new structures, if any, were also relaxed in r²SCAN, and count where it finds them clearly lower. A still lower one isn't ruled out. That near the conduction-band bottom, and at so high a charge, (−2/−3) may not lie in the gap at all, given the error of the correction for the cell's size.", "Another form of this crystal is 1 meV per atom lower, so this one may be unstable to a distortion that this supercell can't hold."], "on_the_method": {"known_error": "This sort of defect wasn't checked systematically, but donors' levels deeper than 0.1 eV were 0.3 eV from measured ones on average, and anion vacancies' 0.5 eV."}}, "run_times": {"this_property": ["Our DFT code, r²SCAN single point (8 atoms, 75 k-points): 9 s on 4 vCPUs (Intel Xeon).", "Our DFT code, HSE06 single point with band energies (8 atoms, 75 k-points, bands at 1 k-point): 45 s on 16 vCPUs (Intel Xeon).", "Our DFT code, r²SCAN single point with band energies (8 atoms, 5×5×5 k-mesh, bands at 4 k-points): 9 s on 4 vCPUs (Intel Xeon).", "Our DFT code, r²SCAN DFPT permittivity and Born charges with their ground state (8 atoms, 75 k-points): 17 min on 4 vCPUs (Intel Xeon).", "Our DFT code, r²SCAN DFPT Γ-point phonons with their ground state (8 atoms, 75 k-points): 16 min on 16 vCPUs (Intel Xeon).", "pydefect, finite-size charge corrections, 32 runs: 2 to 4 s each on 4 vCPUs, summing to 80 s.", "Its runs, timed or not, include those on the perfect crystal, and the semilocal search for the defect's structures."]}}